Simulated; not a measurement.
{"formula": "RbBaPaO4", "space_group": "I4mm", "property": "refractive index and optical absorption", "method": {"name": "r²SCAN by independent particles, moved to HSE06's gap, without excitons, local fields, phonons or spin–orbit coupling", "program": "dft", "known_error": "In our tests on 54 crystals with direct gaps over 1.2 eV, it missed the refractive index measured below the gap by 3% on average, while Abbe numbers were about a quarter too high, and absorption near the edge was often only half the measured."}, "notes": ["If p, d or f levels of Pa form a band edge, spin–orbit coupling mixes them, which can brighten a weak or forbidden transition, though not one that parity forbids, and can shrink the spread between polarisations. r²SCAN misplaces the f levels of Pa, so the transitions from or to them are unreliable.", "The onsets share the error of HSE06's gap. In our three tests on gaps that end in an empty f level, HSE06 without spin–orbit coupling lay 0 to 1.1 eV above the measured optical gap.", "Coordinates of k are in the reciprocal axes of the conventional cell.", "The remaining notes are on the crystal's structure and ground state.", "Few compounds of Pa have been made, so a missing competing phase is likelier than usual.", "Where empty 5f levels set the gap, that in r²SCAN can be far narrower than a hybrid functional's, and we haven't tested it against measurement.", "With spin–orbit coupling a gap in r²SCAN is usually too narrow, so it needn't be nearer the real one than the gap without."], "caution": "Some of these results are doubtful; see the notes after them.", "values": {"refractive_index_at_long_wavelengths": 1.85, "electronic_permittivity": 3.43, "refractive_index_at_589_nm": 1.88, "refractive_index_at_589_nm_by_polarisation": {"across c": 1.85, "along c": 1.93}, "birefringence_at_long_wavelengths": 0.072, "birefringence_at_589_nm": 0.075, "abbe_number": 43, "onset_of_direct_absorption_at_1_per_μm_eV": 5.51, "onset_above_band_gap_eV": 0.3, "onset_of_direct_absorption_at_10_per_μm_eV": 6.18, "direct_absorption_at_589_nm_per_μm": 0, "efficiency_of_an_ideal_solar_cell_0.5_μm_thick_by_direct_absorption_percent": 0.0}, "structure": {"cell": {"a": 4.439, "c": 13.6}, "sites": [["Rb", "2a", 0, 0, 0], ["Ba", "2a", 0, 0, 0.3008], ["Pa", "2a", 0, 0, 0.6467], ["O", "2a", 0, 0, 0.493], ["O", "2a", 0, 0, 0.8007], ["O", "4b", 0, 0.5, 0.1606]], "relaxed_in": "r²SCAN", "starting_structure": "a calculated one from the Alexandria database"}, "ground_state": {"method": "r²SCAN", "program": "dft", "energy_above_hull_meV_per_atom": 6, "magnetic_order": "none"}, "notes_on_the_results": {"notes": ["Every transition is moved up by 1.56 eV, which makes the least direct gap 5.21 eV, as in HSE06. That is also its band gap.", "The transition across r²SCAN's least direct gap, at the zone-boundary point k = (0, 0, 1), is forbidden or nearly so: its Kane energy 2|p|²/m is under 0.01 eV. The first transition at that point whose mean Kane energy is 1 eV or more lies 2.77 eV higher.", "Some polarisation reaches 1 per μm at 5.44 eV, but from 5.63 to 5.79 eV none does, and only at 5.89 eV do they all. By axis, it is first reached at 5.79 eV across c and 5.44 eV along c. In between, the strongest absorption falls back to 0.36 per μm, at 5.71 eV.", "Up to 12 eV, the mean ε₂, smoothed by 0.1 eV, has peaks of 2.5 at 6.7 eV, 4.0 at 7.7 eV, 4.6 at 8.5 eV and 5.7 at 9.0 eV.", "Spin–orbit coupling, which is left out, narrows the least direct gap by 0.39 eV, and may move the onsets by as much.", "A weaker band lies below the main absorption, and the onset at 1 per μm may be either's."]}, "run_times": {"this_property": ["HSE06 single point with band energies (7 atoms, 75 k-points, bands at 5 k-points): 61 s on 16 vCPUs (Intel Xeon).", "r²SCAN single point with independent-particle optics (7 atoms, 147 k-points, 72 bands, k·p interpolation between the k-points): 49 s on 4 vCPUs (Intel Xeon).", "r²SCAN single point with independent-particle optics (7 atoms, 147 k-points, 1 k-point for the optics, 32 empty bands): 20 s on 4 vCPUs (Intel Xeon).", "Together these used 21 vCPU-minutes."]}}